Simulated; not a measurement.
{"formula": "BiAs3", "space_group": "Pmm2", "property": "Bader charges", "method": {"name": "r²SCAN+rVV10, with Bader's analysis of the density", "program": "our DFT code", "known_error": "In our tests on over 100 crystals, our DFT code's and VASP's mean charges of an element differed by 0.01 e in the median, and by about 0.3 e at most, in perchlorates, where our DFT code's match a calculation with all the electrons."}, "notes": ["Sites are numbered by element in the order of the structure's list, and are given only where an element's atoms differ by 0.05 e or more.", "A Bader charge is not an oxidation state: in a salt it's usually smaller, and in an alloy it also counts how the atoms share the space.", "Our own script averages the atoms' charges, and gives any maximum of the density on a bond between two like atoms of a non-metal or metalloid to those atoms.", "Electrons between the atoms, as in an electride, count as an atom's unless the density has a maximum there.", "The values leave out spin–orbit coupling."], "caution": "The crystal's structure or ground state is in some doubt; see the notes after the results.", "structure": {"cell": {"a": 3.883, "b": 5.741, "c": 4.525}, "sites": [["Bi", "1a", 0, 0, 0], ["As", "1b", 0, 0.5, 0.1395], ["As", "1c", 0.5, 0, 0.5769], ["As", "1d", 0.5, 0.5, 0.4944]], "relaxed_in": "r²SCAN+rVV10", "starting_structure": "a calculated one from the Alexandria database"}, "values": {"mean_charges_e": {"Bi": 0.61, "As": -0.2}, "charges_of_unlike_sites_e": {"As1": -0.22, "As2": -0.4, "As3": 0.02}, "mean_basin_volumes_Å3": {"Bi": 26.4, "As": 24.8}}, "ground_state": {"method": "r²SCAN+rVV10", "program": "our DFT code", "energy_above_hull_meV_per_atom": 78, "magnetic_order": "none"}, "notes_on_the_results": {"notes": ["The remaining notes are on the crystal's structure and ground state.", "Another structure of this formula, one from Alexandria in space group R-3m, lies 50 meV per atom below the crystal."]}, "run_times": {"this_property": ["Our DFT code, r²SCAN+rVV10 single point with Bader charges (4 atoms, 2,106 k-points): 15 s on 16 vCPUs (Intel Xeon)."]}}